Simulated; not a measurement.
{"formula": "Sr2AuZn2", "space_group": "C2/m", "property": "orbital make-up of the electronic states", "method": {"name": "r²SCAN, with Löwdin's projections of the states", "program": "our DFT code", "known_error": "In our tests on 61 crystals, our DFT code and VASP agreed within 0.05 eV on a centre and 1 point on a share nine times in ten, but another choice of orbitals often changes a share by 10 to 60% of itself, and typically moves a centre by 0.1 eV, or by 0.3 for an early metal's d and 0.7 for a metal's p."}, "notes": ["Our DFT code projects the states on free atoms' orbitals, made orthogonal by Löwdin's method, and our own script averages over energy, so counts and shares are approximate.", "A shell's centre is the mean energy of the middle 80% of its filled states, over all its element's atoms, and its marks are the means around their 10% and 90% points. Its count includes its share of the bonds, so a formally empty shell has one too.", "In our tests against measurement (in arXiv:1505.05245 and arXiv:2007.11150), r²SCAN put the d states of Zn and Cd 1.6 to 3.2 eV too high.", "Energies are from the Fermi level, and states are counted down to −12 eV, or −17 for Zn 3d. A shell may have gaps between its marks, so its centre is a mean and needn't be a level. Weight in a distant band can pull a mark far out, and the centre too.", "Densities of states are of both spins, and are converged to about 5%, except beside narrow peaks and in dips. Those at the Fermi level are averaged over about 0.1 eV, so beside a steep edge they take in its tail.", "The empty d shell of Sr is projected on for the shares, and not for the counts.", "The d shell of Sr is wide enough to take in part of the neighbours' states, so its weight at the Fermi level can be too high.", "These states are calculated without spin–orbit coupling, which would split Au 5d."], "caution": "Some of these results are doubtful; see the notes after them.", "values": {"filled_shells": {"Au 5d": {"electrons_per_atom": 9.8, "centre_eV": -4.79, "lower_mark_eV": -5.7, "upper_mark_eV": -4.3}, "Zn 3d": {"electrons_per_atom": 10.0, "centre_eV": -7.46, "lower_mark_eV": -7.7, "upper_mark_eV": -7.2}}, "states_at_the_fermi_level_per_eV_per_atom": 0.58, "mean_states_per_eV_per_atom_in_ranges_from_the_fermi_level": {"−1.5 to 0 eV": 0.43, "−0.3 to 0 eV": 0.58, "0 to 0.3 eV": 0.68, "0 to 1.5 eV": 0.71}, "shares_at_the_fermi_level_percent": {"Sr 4d": 47, "Au 5d": 2, "the rest": 51}, "states_at_the_fermi_level_per_eV_per_atom_of_its_element": {"Sr 4d": 0.68, "Au 5d": 0.044, "Zn 3d": 0.005}}, "structure": {"cell": {"a": 11.597, "b": 4.492, "c": 11.85, "beta": 116.88}, "sites": [["Sr", "4i", 0.0947, 0, 0.389], ["Sr", "4i", 0.2984, 0, 0.8564], ["Au", "4i", 0.4248, 0, 0.1803], ["Zn", "4i", 0.0414, 0, 0.9169], ["Zn", "4i", 0.3911, 0, 0.3891]], "relaxed_in": "r²SCAN", "starting_structure": "a calculated one from the Alexandria database"}, "ground_state": {"method": "r²SCAN", "program": "our DFT code", "energy_above_hull_meV_per_atom": 26, "magnetic_order": "none"}, "notes_on_the_results": {"notes": ["Within 1.5 eV of the Fermi level the density of states, per eV and atom and averaged over about 0.1 eV, is highest (0.78) at +0.80 eV. Within 1.5 eV of the Fermi level it is lowest (0.26) at the lower end of that range.", "The rest of the states lies in shells that aren't named, such as most elements' outer s, or in no orbital, as between the atoms. At the Fermi level it is so large that the named shells are a poor description. Most metals' empty p shells aren't projected on, so their neighbours' counts and shares take in part of that weight."]}, "run_times": {"this_property": ["Our DFT code, r²SCAN single point with density of states, 2 runs (10 atoms, 9×9×9 k-mesh, 16×16×16 k-mesh for the density of states): 2.2 to 2.6 min each on 16 vCPUs (AMD EPYC).", "Of these, the runs added for the analysis of the shells (methods run: r²SCAN) used 42 vCPU-minutes.", "Of these, the runs added for the analysis of the Fermi level (methods run: r²SCAN) used 35 vCPU-minutes.", "A calculation may also rest on runs that weren't added for it."]}}